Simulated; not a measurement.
{"formula": "BiInTe3", "space_group": "P2_1/m", "property": "dielectric response", "method": {"name": "r²SCAN perturbation theory for the field, and r²SCAN+rVV10 finite displacements for the vibrations, at 0 K", "program": "dft", "known_error": "In our tests of r²SCAN on salts of Pb or Bi, without spin–orbit coupling, the static permittivity was typically 17% from the measured one and up to 68% (12 crystals), and the electronic permittivity was typically 26% too low where it was over 10 (6 crystals)."}, "notes": ["The indices and the reflectance, at normal incidence, hold well below the gap and above the vibrations, and the polarisability is by Clausius and Mossotti's relation. A single permittivity is a mean over directions, and the single index and the reflectance follow from the mean electronic permittivity. The principal indices are listed lowest first, and the birefringence is their spread.", "Tensors have x along a and y in the plane of a and b, and a Born tensor is that of the atom at its site's listed position, with a row for each direction of the field. An element's sites are numbered in the structure's order.", "The listed frequencies are harmonic, at Γ and transverse, with each degenerate set given once. Stability away from Γ wasn't calculated.", "The remaining notes are on the crystal's structure and ground state.", "The ground state's two gaps alone don't show whether spin–orbit coupling has inverted the bands.", "Without spin–orbit coupling, the gap in r²SCAN+rVV10 of a compound of Pb, Bi or Po can be far wider than the real one, as it is in PbTe and Bi₂Te₃.", "With spin–orbit coupling a gap in r²SCAN+rVV10 is usually too narrow, unless the bands are inverted, so it needn't be nearer the real one than the gap without."], "caution": "Some of these results are doubtful; see the notes after them.", "values": {"static_permittivity": 27.7, "electronic_permittivity": 11.4, "ionic_permittivity": 16.3, "refractive_index": 3.38, "principal_refractive_indices": [2.973, 3.317, 3.79], "birefringence": 0.817, "reflectance_below_the_gap": 0.295, "electronic_polarisability_Å3_per_formula_unit": 36.2, "static_permittivity_tensor": [[52.0, 0, -5.0], [0, 18.6, 0], [-5.0, 0, 12.4]], "electronic_permittivity_tensor": [[14.4, 0, -0.23], [0, 11.0, 0], [-0.23, 0, 8.85]], "born_charges_e": [{"site": "Bi", "mean": 4.32, "tensor": [[7.26, 0, 0.16], [0, 4.43, 0], [-0.41, 0, 1.28]]}, {"site": "In", "mean": 2.59, "tensor": [[1.11, 0, -0.5], [0, 2.54, 0], [0.3, 0, 4.13]]}, {"site": "Te1", "mean": -2.32, "tensor": [[-3.48, 0, 0.38], [0, -2.6, 0], [0.1, 0, -0.89]]}, {"site": "Te2", "mean": -2.65, "tensor": [[-3.89, 0, -0.07], [0, -1.75, 0], [0.47, 0, -2.3]]}, {"site": "Te3", "mean": -1.95, "tensor": [[-1.0, 0, 0.02], [0, -2.62, 0], [-0.46, 0, -2.21]]}], "infrared_active_frequencies_cm-1": [13, 17, 38, 61, 80, 98, 108, 112, 132, 136, 161, 193], "permittivity_that_each_adds": [0.26, 6.99, 0.7, 0.4, 4.65, 1.38, 0.64, 0.06, 0.1, 0.48, 0.32, 0.28], "other_optical_frequencies_cm-1": [26, 29, 42, 51, 66, 69, 85, 90, 91, 100, 121, 132, 135, 139, 209], "highest_polar_longitudinal_frequency_cm-1": 203}, "structure": {"cell": {"a": 8.136, "b": 4.28, "c": 11.215, "beta": 89.6}, "sites": [["Bi", "2e", 0.2075, 0.25, 0.4351], ["In", "2e", 0.4416, 0.25, 0.8756], ["Te", "2e", 0.0151, 0.25, 0.6734], ["Te", "2e", 0.5078, 0.25, 0.6381], ["Te", "2e", 0.7371, 0.25, 0.0193]], "relaxed_in": "r²SCAN+rVV10", "starting_structure": "a calculated one from the Alexandria database"}, "ground_state": {"method": "r²SCAN+rVV10", "program": "dft", "energy_above_hull_meV_per_atom": 109, "magnetic_order": "none"}, "notes_on_the_results": {"notes": ["The least direct gap is only 0.45 eV in r²SCAN, whose gaps are usually too narrow, and spin–orbit coupling is left out, so the electronic permittivity and the figures that follow from it may be far off.", "Of the 16.3 that the ions add to the mean permittivity, 6.99 comes from the vibration at 17 cm⁻¹ (kinetic energy 43% Te, 29% Bi and 28% In), 4.65 from that at 80 cm⁻¹ (60% Te and 40% Bi) and 1.38 from that at 98 cm⁻¹ (57% Te and 43% Bi). The lowest vibration that adds 0.1 or more is at 13 cm⁻¹ (49% Te, 32% In and 19% Bi), and adds 0.26. The polar vibrations' mean frequency, weighted by what each adds and taken over inverse squares, is 24 cm⁻¹.", "The lowest optical vibration's kinetic energy is 49% Te, 32% In and 19% Bi, and the highest one's 65% In and 35% Te.", "The lowest frequency is too near zero to tell whether the crystal would distort, since for such a vibration a real one under 20 cm⁻¹ can't be told from an imaginary one.", "Spin–orbit coupling more than halves the gap in r²SCAN+rVV10, so these values, which leave it out, may be far off.", "The structure's symmetry forbids piezoelectricity.", "The remaining notes are on the crystal's structure and ground state.", "Started from a learned potential's guess instead, DFT relaxes the crystal into another form, with space group P2_1/m and 39.40 Å³ per atom, which is 39 meV per atom lower.", "Another structure of this formula, one built by analogy in space group P2_1/m too but with its atoms arranged differently, lies 77 meV per atom below the crystal."]}, "run_times": {"this_property": ["r²SCAN+rVV10 finite-difference Γ-point phonons with their ground state, 2 runs (10 atoms): 3.1 min (120 k-points) and 7.4 min (396 k-points) on 16 vCPUs (AMD EPYC).", "r²SCAN DFPT permittivity and Born charges with their ground state (10 atoms, 120 k-points, further k-points of its own for the field's response): 6.1 min on 16 vCPUs (Intel Xeon).", "Together these used 4.4 vCPU-hours."]}}